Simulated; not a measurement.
{"formula": "HgCdTe2", "space_group": "Pmn2_1", "property": "surface energy and band edges", "of": {"face": "(0 1 0)", "terminations": ["HgTe, with HgTe at 1.33 Å beneath it as cut", "CdTe, with CdTe at 1.31 Å beneath it as cut"]}, "method": {"name": "r²SCAN+rVV10 on a slab, with HSE06 for the band edges that are marked so", "program": "dft", "known_error": "In our tests on ten faces, ionisation energies were on average 0.4 eV off in HSE06 and 0.8 in r²SCAN, and up to 1.1 and 1.7 too low (MgO), and seven faces' affinities 0.3 and 0.4 eV off on average, and up to 0.9 and 1.2; the surface energy is untested."}, "notes": ["The cut breaks 2.9 Cd–Te (2.82 Å) and 2.9 Hg–Te (2.83 Å) bonds per nm², for the two new faces together.", "The slab's two sides differ, so its energy and stress are their means, and any pair of numbers is in the order of the terminations.", "The slab is bare and stoichiometric. A learned potential (PET-OMat) chose its cut and starting positions, from which r²SCAN+rVV10 relaxed it, with its middle held. A reconstruction may have been missed.", "The remaining notes are on the crystal's structure and ground state.", "The ground state's two gaps alone don't show whether spin–orbit coupling has inverted the bands.", "With spin–orbit coupling a gap in r²SCAN+rVV10 is usually too narrow, unless the bands are inverted, so it needn't be nearer the real one than the gap without."], "caution": "Some of these results are doubtful; see the notes after them.", "values": {"mean_surface_energy_J_per_m2": 0.27, "ionisation_energy_eV": [5.2, 5.31], "electron_affinity_eV": [4.88, 5.0], "ionisation_energy_hse06_eV": [5.42, 5.53], "electron_affinity_hse06_eV": [4.7, 4.81], "mean_tensile_surface_stress_averaged_over_directions_N_per_m": 0.3, "outer_atoms_move_out_from_slab_middle_A": [{"Te": 0.23, "Hg": -0.71}, {"Cd": -0.71, "Te": 0.25}]}, "structure": {"cell": {"a": 4.604, "b": 7.965, "c": 7.568}, "sites": [["Hg", "2a", 0, 0.0829, 0], ["Cd", "2a", 0, 0.4177, 0.4997], ["Te", "2a", 0, 0.0841, 0.3739], ["Te", "2a", 0, 0.4173, 0.8729]], "relaxed_in": "r²SCAN+rVV10", "starting_structure": "a calculated one from the Alexandria database", "slab": {"atoms": 24, "thickness_A": 23.9, "surface_cell": {"a": 4.6, "b": 7.57, "gamma": 90.0}}}, "ground_state": {"method": "r²SCAN+rVV10", "program": "dft", "energy_above_hull_meV_per_atom": 9, "magnetic_order": "none"}, "notes_on_the_results": {"notes": ["The values leave out spin–orbit coupling, which takes the crystal's gap from 0.31 to 0.08 eV, and can move both band edges. If it inverts the bands, the real face may have states that cross the gap.", "Another cut of this face gives 0.34 J/m², as the mean of its two sides.", "The remaining notes are on the crystal's structure and ground state.", "In r²SCAN+rVV10, a gap as narrow as this crystal's is often half the real one, or less."]}, "run_times": {"this_property": ["The learned potential PET-OMat, first guess at the structure, which DFT may not use (8 atoms): 13 s on 4 vCPUs (AMD EPYC).", "The learned potential PET-OMat, screening and relaxations of candidate slabs, 4 runs (at most 128 atoms): from 44 s (1 face) to 2.6 min (13 faces) on 16 vCPUs, summing to 4.9 min.", "r²SCAN+rVV10 relaxation in a fixed cell, 8 runs (cell with vacuum): from 29 s (16 atoms, 15 k-points, 5 steps) to 1.8 min (48 atoms, 9 k-points, 7 steps) on 16 vCPUs (AMD EPYC), summing to 8.4 min.", "r²SCAN+rVV10 single point, 13 runs: from 16 s (16 atoms, 80 k-points) to 96 s (48 atoms, 16 k-points, cell with vacuum) on 16 vCPUs (AMD EPYC), summing to 9.5 min.", "r²SCAN+rVV10 single point, 5 runs: from 23 s (8 atoms, 140 k-points) to 61 s (24 atoms, 6 k-points, cell with vacuum) on 4 vCPUs (AMD EPYC), summing to 3.0 min.", "r²SCAN+rVV10 single point with band energies, 4 runs (cell with vacuum): from 72 s (24 atoms, 28 k-points, bands at 22 k-points) to 4.4 min (48 atoms, 16 k-points, bands at 14 k-points) on 16 vCPUs, summing to 9.7 min.", "r²SCAN+rVV10 single point with band energies, 2 runs (8 atoms, bands at 1 k-point): 14 s (54 k-points) and 17 s (72 k-points) on 4 vCPUs (AMD EPYC).", "HSE06 single point (8 atoms, 54 k-points): 23 s on 16 vCPUs (AMD EPYC).", "HSE06 single point, 4 runs (cell with vacuum): from 8.5 min (16 atoms, 12 k-points) to 48 min (32 atoms, 6 k-points) on 16 vCPUs (AMD EPYC), summing to 90 min.", "Together these used 33 vCPU-hours.", "These runs were for 4 cuts of its faces together."]}}